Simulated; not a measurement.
{"formula": "CsRbLiI3", "space_group": "Cmcm", "property": "electric field gradients and quadrupole couplings", "method": {"name": "r²SCAN+rVV10", "program": "dft", "known_error": "In our tests on 74 crystals, 83 quadrupole couplings of various elements lay typically 10% from the measured ones, and within 25% four times in five, though small ones can be far off."}, "notes": ["The gradients are for atoms at rest. Vzz is the tensor's principal value of largest size. A coupling is the size of eQVzz/h, for the isotope's tabulated quadrupole moment Q (Stone, IAEA, INDC(NDS)-0833, 2021). A site's number counts its element's sites in the structure's order.", "Spin–orbit coupling is left out, which can move the gradients at and beside I. In our tests it moved some heavy elements' by next to nothing, and Bi's in Bi₂Se₃ by over half.", "The remaining notes are on the crystal's structure and ground state.", "The gap of a halide in r²SCAN+rVV10 is typically 25 to 35% too narrow, by our tests.", "With spin–orbit coupling a gap in r²SCAN+rVV10 is usually too narrow, so it needn't be nearer the real one than the gap without."], "structure": {"cell": {"a": 4.593, "b": 25.768, "c": 8.443}, "sites": [["Cs", "4c", 0, 0.1739, 0.25], ["Rb", "4c", 0, 0.9951, 0.25], ["Li", "4c", 0, 0.3522, 0.25], ["I", "4c", 0, 0.7921, 0.25], ["I", "8f", 0, 0.4176, 0.5056]], "relaxed_in": "r²SCAN+rVV10", "starting_structure": "a calculated one, made by putting other elements into a structure from the Materials Project or the Crystallography Open Database and relaxing it with the learned potential PET-OMat"}, "values": {"sites": {"Cs": {"Vzz_1e21_V_per_m2": -2.85, "asymmetry": 0.66, "isotope": "133Cs", "quadrupole_coupling_size_MHz": 0.236, "highest_NQR_line_MHz": 0.048}, "Rb": {"Vzz_1e21_V_per_m2": 1.04, "asymmetry": 0.42, "isotope": "87Rb", "quadrupole_coupling_size_MHz": 3.37, "highest_NQR_line_MHz": 1.73}, "Li": {"Vzz_1e21_V_per_m2": 0.0}, "I1": {"Vzz_1e21_V_per_m2": 6.53, "asymmetry": 0.61, "Vzz_axis": "along a", "isotope": "127I", "quadrupole_coupling_size_MHz": 109, "highest_NQR_line_MHz": 30.6}, "I2": {"Vzz_1e21_V_per_m2": 4.53, "asymmetry": 0.17, "Vzz_axis": "at 15° to its shortest bond (to Li)", "isotope": "127I", "quadrupole_coupling_size_MHz": 75.3, "highest_NQR_line_MHz": 22.5}}}, "ground_state": {"method": "r²SCAN+rVV10", "program": "dft", "energy_above_hull_meV_per_atom": 6, "magnetic_order": "none"}, "notes_on_the_results": {"notes": ["By Löwdin's projections, I1's p orbital along the axis of Vzz holds 1.84 electrons, and the two across it 1.86 each on average; I2's p orbital along the axis of Vzz holds 1.88 electrons, and the two across it 1.88 each on average. These counts move charge from anions to cations, so they compare only between sites with like neighbours, and to about 0.03 electron. In our tests an imbalance of under 0.2 electron followed the gradient poorly.", "At Li, Vzz is under 0.005 in size, and is counted as zero."]}, "run_times": {"this_property": ["r²SCAN+rVV10 single point with electric field gradients (12 atoms, 135 k-points): 27 s on 16 vCPUs (Intel Xeon).", "r²SCAN+rVV10 single point (12 atoms, 135 k-points): 22 s on 16 vCPUs (Intel Xeon).", "Together these used 13 vCPU-minutes."]}}